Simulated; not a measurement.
{"material": "amorphous La₀.₈Ta₀.₂O₁.₇ on GaN", "family": "amorphous insulators on GaN and silicon carbide", "design": {"channel": "GaN", "host": "La", "guest": "Ta", "share": 0.2, "nitrogen": 0}, "what": "one periodic stack of amorphous La₀.₈Ta₀.₂O₁.₇ and GaN(0001), with two interfaces", "formula": "Ga120La29Ta7H18N120O70", "method": "Quenched from the melt with the learned potential PET-MAD, and partly relaxed in r²SCAN with the channel's inner planes held. The barriers use this stack's line-up, HSE06 edges for the channel, and dielectric-dependent PBE0 edges for the vibrating glass. The channel is two mirrored halves, whose backs are capped with hydrogen and face each other across a gap.", "check_against_measurements": {"summary": "Barriers for holes were compared with 18 photoemission values from three groups, mostly of simple oxides on GaN. A change of insulator within one group's values was 0.63 eV off, against 1.03 eV for predicting no change, but among the metal oxides alone it was hardly better than predicting no change. Barriers for electrons failed the same check (1.6 eV off, no better than no change), and oxynitrides, the interface's own dipole and the other properties are unchecked.", "properties": {"barrier for holes": {"bar": "missed, with an error in a change of 0.63 eV, where 0.5 was allowed and predicting no change gives 1.03", "least_change_taken_as_resolved": "0.65 eV"}}, "failed": {"barrier for electrons": "an error in a change of 1.63 eV, against a bar of 0.50 and 1.60 for predicting no change"}}, "known_limit": "Against 12 measured cases on GaN and SiC, ten of this method's conduction edges were within about 0.8 eV, as often high as low. MgO's was about 3 eV too low, and that of an oxide of Al and Ti 1.5 eV too high. So a change in the barrier for electrons between insulators was no better than predicting none.", "caveats": ["By our own rule, a cell is partly crystallised if its cations' strongest Bragg peak is over half a perfect crystal's. Glassy ones have 0.15 to 0.4 of it, and some lie between.", "The hybrid's gaps of these glasses can miss those of real films by about 2 eV either way. Silica's is 9.9 eV against a measured 8.9 (Afanas'ev and Stesmans, 2000), and MgO's barriers on GaN are 2.3 eV for holes and 0.1 for electrons, against a measured 1.2 and 2.8 (Supardan and colleagues, 2019)."], "against_photoemission": "This very pair wasn't compared. In the check's La₂O₃ on GaN, the barrier for holes is 0.97 eV below one group's measured value. This design may miss by another amount.", "quench_ps": 13.8, "partly_crystallised": false, "strongest_bragg_peak_of_the_cations": 0.379, "barriers_ev": {"electrons": 1.529, "holes": 0.801}, "r2scan_gap_at_one_k_point_ev": 2.163, "largest_force_left_ev_angstrom": 0.278, "structure_from_learned_potential": {"lattice_angstrom": [[9.567, 5.524, 0.0], [-9.567, 5.524, 0.0], [0.0, 0.0, 46.916]], "sites_fractional": [["Ga", 0.9998, 0.51, 0.5987], ["Ga", 0.1726, 0.8378, 0.5971], ["Ga", 0.9966, 0.9956, 0.6001], ["Ga", 0.1664, 0.342, 0.6007], ["Ga", 0.3298, 0.6683, 0.5963], ["Ga", 0.333, 0.1711, 0.5994], ["Ga", 0.4939, 0.5019, 0.5972], ["Ga", 0.6631, 0.8315, 0.5857], ["Ga", 0.5092, 0.0021, 0.5984], ["Ga", 0.6668, 0.3347, 0.5986], ["Ga", 0.8233, 0.6637, 0.5986], ["Ga", 0.8358, 0.1707, 0.5986], ["N", 0.1662, 0.6696, 0.5833], ["N", 0.3414, 0.0074, 0.585], ["N", 0.1619, 0.1685, 0.5866], ["N", 0.3295, 0.501, 0.5836], ["N", 0.4965, 0.8332, 0.5823], ["N", 0.4997, 0.3369, 0.5852], ["N", 0.661, 0.6634, 0.5824], ["N", 0.8329, 0.0008, 0.5841], ["N", 0.6704, 0.1702, 0.5843], ["N", 0.8297, 0.5019, 0.5842], ["N", 0.9974, 0.831, 0.5853], ["N", 0.0004, 0.3396, 0.5856], ["Ga", 0.1656, 0.6665, 0.5422], ["Ga", 0.3346, 0.0016, 0.5431], ["Ga", 0.1665, 0.1676, 0.544], ["Ga", 0.3322, 0.4993, 0.5424], ["Ga", 0.4961, 0.8335, 0.5407], ["Ga", 0.5001, 0.333, 0.5432], ["Ga", 0.6664, 0.6628, 0.5408], ["Ga", 0.8374, 0.004, 0.5416], ["Ga", 0.6673, 0.1675, 0.5429], ["Ga", 0.833, 0.4998, 0.5429], ["Ga", 0.9996, 0.8329, 0.5434], ["Ga", 0.0011, 0.3351, 0.5435], ["N", 0.0, 0.5, 0.529], ["N", 0.1667, 0.8333, 0.529], ["N", 0.0, 0.0, 0.529], ["N", 0.1667, 0.3333, 0.529], ["N", 0.3333, 0.6667, 0.529], ["N", 0.3333, 0.1667, 0.529], ["N", 0.5, 0.5, 0.529], ["N", 0.6667, 0.8333, 0.529], ["N", 0.5, 0.0, 0.529], ["N", 0.6667, 0.3333, 0.529], ["N", 0.8333, 0.6667, 0.529], ["N", 0.8333, 0.1667, 0.529], ["Ga", 0.0, 0.5, 0.4873], ["Ga", 0.1667, 0.8333, 0.4873], ["Ga", 0.0, 0.0, 0.4873], ["Ga", 0.1667, 0.3333, 0.4873], ["Ga", 0.3333, 0.6667, 0.4873], ["Ga", 0.3333, 0.1667, 0.4873], ["Ga", 0.5, 0.5, 0.4873], ["Ga", 0.6667, 0.8333, 0.4873], ["Ga", 0.5, 0.0, 0.4873], ["Ga", 0.6667, 0.3333, 0.4873], ["Ga", 0.8333, 0.6667, 0.4873], ["Ga", 0.8333, 0.1667, 0.4873], ["N", 0.1667, 0.6667, 0.4737], ["N", 0.3333, 1.0, 0.4737], ["N", 0.1667, 0.1667, 0.4737], ["N", 0.3333, 0.5, 0.4737], ["N", 0.5, 0.8333, 0.4737], ["N", 0.5, 0.3333, 0.4737], ["N", 0.6667, 0.6667, 0.4737], ["N", 0.8333, 1.0, 0.4737], ["N", 0.6667, 0.1667, 0.4737], ["N", 0.8333, 0.5, 0.4737], ["N", 0.0, 0.8333, 0.4737], ["N", 1.0, 0.3333, 0.4737], ["Ga", 0.1667, 0.6667, 0.432], ["Ga", 0.3333, 1.0, 0.432], ["Ga", 0.1667, 0.1667, 0.432], ["Ga", 0.3333, 0.5, 0.432], ["Ga", 0.5, 0.8333, 0.432], ["Ga", 0.5, 0.3333, 0.432], ["Ga", 0.6667, 0.6667, 0.432], ["Ga", 0.8333, 1.0, 0.432], ["Ga", 0.6667, 0.1667, 0.432], ["Ga", 0.8333, 0.5, 0.432], ["Ga", 0.0, 0.8333, 0.432], ["Ga", 1.0, 0.3333, 0.432], ["N", 0.0, 0.5, 0.4183], ["N", 0.1667, 0.8333, 0.4183], ["N", 0.0, 0.0, 0.4183], ["N", 0.1667, 0.3333, 0.4183], ["N", 0.3333, 0.6667, 0.4183], ["N", 0.3333, 0.1667, 0.4183], ["N", 0.5, 0.5, 0.4183], ["N", 0.6667, 0.8333, 0.4183], ["N", 0.5, 0.0, 0.4183], ["N", 0.6667, 0.3333, 0.4183], ["N", 0.8333, 0.6667, 0.4183], ["N", 0.8333, 0.1667, 0.4183], ["Ga", 0.0, 0.5, 0.3766], ["Ga", 0.1667, 0.8333, 0.3766], ["Ga", 0.0, 0.0, 0.3766], ["Ga", 0.1667, 0.3333, 0.3766], ["Ga", 0.3333, 0.6667, 0.3766], ["Ga", 0.3333, 0.1667, 0.3766], ["Ga", 0.5, 0.5, 0.3766], ["Ga", 0.6667, 0.8333, 0.3766], ["Ga", 0.5, 0.0, 0.3766], ["Ga", 0.6667, 0.3333, 0.3766], ["Ga", 0.8333, 0.6667, 0.3766], ["Ga", 0.8333, 0.1667, 0.3766], ["N", 0.1667, 0.6667, 0.363], ["N", 0.3333, 1.0, 0.363], ["N", 0.1667, 0.1667, 0.363], ["N", 0.3333, 0.5, 0.363], ["N", 0.5, 0.8333, 0.363], ["N", 0.5, 0.3333, 0.363], ["N", 0.6667, 0.6667, 0.363], ["N", 0.8333, 1.0, 0.363], ["N", 0.6667, 0.1667, 0.363], ["N", 0.8333, 0.5, 0.363], ["N", 0.0, 0.8333, 0.363], ["N", 1.0, 0.3333, 0.363], ["H", 0.3333, 1.0, 0.3412], ["H", 0.1667, 0.1667, 0.3412], ["H", 0.3333, 0.5, 0.3412], ["H", 0.5, 0.8333, 0.3412], ["H", 0.6667, 0.6667, 0.3412], ["H", 0.6667, 0.1667, 0.3412], ["H", 0.8333, 0.5, 0.3412], ["H", 0.0, 0.8333, 0.3412], ["H", 1.0, 0.3333, 0.3412], ["Ga", 0.002, 0.4983, 0.9972], ["Ga", 0.1611, 0.8301, 0.0007], ["Ga", 0.9986, 0.998, 0.0002], ["Ga", 0.1712, 0.3346, 0.9994], ["Ga", 0.3322, 0.6636, 0.0018], ["Ga", 0.3344, 0.1634, 0.011], ["Ga", 0.5031, 0.4931, 0.9986], ["Ga", 0.6571, 0.8194, 0.9993], ["Ga", 0.5008, 0.9981, 0.9986], ["Ga", 0.6701, 0.3305, 0.0015], ["Ga", 0.8352, 0.668, 0.0002], ["Ga", 0.8259, 0.1588, 0.998], ["N", 0.1634, 0.6647, 0.0139], ["N", 0.3328, 0.9943, 0.0138], ["N", 0.1659, 0.1648, 0.0143], ["N", 0.3379, 0.4969, 0.0138], ["N", 0.4983, 0.8334, 0.0138], ["N", 0.503, 0.3297, 0.0152], ["N", 0.6658, 0.6585, 0.0139], ["N", 0.8281, 0.9933, 0.0119], ["N", 0.6655, 0.1619, 0.0141], ["N", 0.8367, 0.5006, 0.0128], ["N", 0.9984, 0.8339, 0.0146], ["N", 0.9976, 0.3269, 0.0116], ["Ga", 0.1656, 0.6655, 0.0552], ["Ga", 0.3337, 0.9959, 0.0565], ["Ga", 0.1636, 0.1667, 0.0566], ["Ga", 0.3344, 0.4996, 0.0552], ["Ga", 0.5002, 0.8335, 0.0552], ["Ga", 0.5034, 0.3366, 0.0569], ["Ga", 0.6668, 0.6658, 0.0552], ["Ga", 0.8318, 0.9991, 0.0545], ["Ga", 0.6668, 0.1656, 0.0554], ["Ga", 0.8352, 0.5011, 0.0549], ["Ga", 0.9995, 0.8332, 0.0558], ["Ga", 0.999, 0.3328, 0.0542], ["N", 0.0, 0.5, 0.069], ["N", 0.1667, 0.8333, 0.069], ["N", 0.0, 0.0, 0.069], ["N", 0.1667, 0.3333, 0.069], ["N", 0.3333, 0.6667, 0.069], ["N", 0.3333, 0.1667, 0.069], ["N", 0.5, 0.5, 0.069], ["N", 0.6667, 0.8333, 0.069], ["N", 0.5, 0.0, 0.069], ["N", 0.6667, 0.3333, 0.069], ["N", 0.8333, 0.6667, 0.069], ["N", 0.8333, 0.1667, 0.069], ["Ga", 0.0, 0.5, 0.1107], ["Ga", 0.1667, 0.8333, 0.1107], ["Ga", 0.0, 0.0, 0.1107], ["Ga", 0.1667, 0.3333, 0.1107], ["Ga", 0.3333, 0.6667, 0.1107], ["Ga", 0.3333, 0.1667, 0.1107], ["Ga", 0.5, 0.5, 0.1107], ["Ga", 0.6667, 0.8333, 0.1107], ["Ga", 0.5, 0.0, 0.1107], ["Ga", 0.6667, 0.3333, 0.1107], ["Ga", 0.8333, 0.6667, 0.1107], ["Ga", 0.8333, 0.1667, 0.1107], ["N", 0.1667, 0.6667, 0.1244], ["N", 0.3333, 1.0, 0.1244], ["N", 0.1667, 0.1667, 0.1244], ["N", 0.3333, 0.5, 0.1244], ["N", 0.5, 0.8333, 0.1244], ["N", 0.5, 0.3333, 0.1244], ["N", 0.6667, 0.6667, 0.1244], ["N", 0.8333, 1.0, 0.1244], ["N", 0.6667, 0.1667, 0.1244], ["N", 0.8333, 0.5, 0.1244], ["N", 0.0, 0.8333, 0.1244], ["N", 1.0, 0.3333, 0.1244], ["Ga", 0.1667, 0.6667, 0.1661], ["Ga", 0.3333, 1.0, 0.1661], ["Ga", 0.1667, 0.1667, 0.1661], ["Ga", 0.3333, 0.5, 0.1661], ["Ga", 0.5, 0.8333, 0.1661], ["Ga", 0.5, 0.3333, 0.1661], ["Ga", 0.6667, 0.6667, 0.1661], ["Ga", 0.8333, 1.0, 0.1661], ["Ga", 0.6667, 0.1667, 0.1661], ["Ga", 0.8333, 0.5, 0.1661], ["Ga", 0.0, 0.8333, 0.1661], ["Ga", 1.0, 0.3333, 0.1661], ["N", 0.0, 0.5, 0.1797], ["N", 0.1667, 0.8333, 0.1797], ["N", 0.0, 0.0, 0.1797], ["N", 0.1667, 0.3333, 0.1797], ["N", 0.3333, 0.6667, 0.1797], ["N", 0.3333, 0.1667, 0.1797], ["N", 0.5, 0.5, 0.1797], ["N", 0.6667, 0.8333, 0.1797], ["N", 0.5, 0.0, 0.1797], ["N", 0.6667, 0.3333, 0.1797], ["N", 0.8333, 0.6667, 0.1797], ["N", 0.8333, 0.1667, 0.1797], ["Ga", 0.0, 0.5, 0.2214], ["Ga", 0.1667, 0.8333, 0.2214], ["Ga", 0.0, 0.0, 0.2214], ["Ga", 0.1667, 0.3333, 0.2214], ["Ga", 0.3333, 0.6667, 0.2214], ["Ga", 0.3333, 0.1667, 0.2214], ["Ga", 0.5, 0.5, 0.2214], ["Ga", 0.6667, 0.8333, 0.2214], ["Ga", 0.5, 0.0, 0.2214], ["Ga", 0.6667, 0.3333, 0.2214], ["Ga", 0.8333, 0.6667, 0.2214], ["Ga", 0.8333, 0.1667, 0.2214], ["N", 0.1667, 0.6667, 0.2351], ["N", 0.3333, 1.0, 0.2351], ["N", 0.1667, 0.1667, 0.2351], ["N", 0.3333, 0.5, 0.2351], ["N", 0.5, 0.8333, 0.2351], ["N", 0.5, 0.3333, 0.2351], ["N", 0.6667, 0.6667, 0.2351], ["N", 0.8333, 1.0, 0.2351], ["N", 0.6667, 0.1667, 0.2351], ["N", 0.8333, 0.5, 0.2351], ["N", 0.0, 0.8333, 0.2351], ["N", 1.0, 0.3333, 0.2351], ["H", 0.3333, 1.0, 0.2568], ["H", 0.1667, 0.1667, 0.2568], ["H", 0.3333, 0.5, 0.2568], ["H", 0.5, 0.8333, 0.2568], ["H", 0.6667, 0.6667, 0.2568], ["H", 0.6667, 0.1667, 0.2568], ["H", 0.8333, 0.5, 0.2568], ["H", 0.0, 0.8333, 0.2568], ["H", 1.0, 0.3333, 0.2568], ["O", 0.5746, 0.4959, 0.8063], ["O", 0.606, 0.6157, 0.9055], ["La", 0.9452, 0.4738, 0.8699], ["La", 0.8596, 0.3419, 0.6633], ["O", 0.3428, 0.9621, 0.8648], ["La", 0.2867, 0.3921, 0.7339], ["O", 0.649, 0.0692, 0.902], ["O", 0.5149, 0.6934, 0.6827], ["O", 0.118, 0.1659, 0.7199], ["O", 0.1298, 0.6911, 0.8521], ["O", 0.2142, 0.3585, 0.7919], ["Ta", 0.3573, 0.5533, 0.6611], ["O", 0.9913, 0.7035, 0.909], ["O", 0.5342, 0.5705, 0.7489], ["La", 0.6042, 0.0072, 0.7971], ["O", 0.1484, 0.846, 0.9618], ["O", 0.4803, 0.5207, 0.6365], ["O", 0.3453, 0.3997, 0.6866], ["O", 0.8729, 0.0361, 0.8311], ["O", 0.3628, 0.6751, 0.7472], ["La", 0.5498, 0.1594, 0.7344], ["La", 0.1942, 0.7005, 0.9331], ["O", 0.1289, 0.4944, 0.8978], ["La", 0.9077, 0.4956, 0.737], ["La", 0.3979, 0.5427, 0.9334], ["O", 0.1633, 0.987, 0.9146], ["O", 0.5114, 0.2211, 0.9175], ["O", 0.3225, 0.2128, 0.8456], ["La", 0.2095, 0.3391, 0.8618], ["O", 0.9418, 0.7729, 0.8315], ["La", 0.3761, 0.7662, 0.8641], ["O", 0.2211, 0.5802, 0.6917], ["O", 0.8384, 0.5402, 0.6918], ["O", 0.0686, 0.3858, 0.7482], ["O", 0.147, 0.9543, 0.6872], ["La", 0.8917, 0.1478, 0.7336], ["La", 0.8698, 0.8702, 0.7971], ["O", 0.8721, 0.9238, 0.7479], ["O", 0.372, 0.7855, 0.8113], ["O", 0.7064, 0.4584, 0.8721], ["La", 0.5129, 0.1919, 0.8686], ["O", 0.1937, 0.8496, 0.6356], ["La", 0.6683, 0.8733, 0.9224], ["La", 0.4221, 0.614, 0.7978], ["O", 0.0151, 0.4977, 0.9583], ["O", 0.1284, 0.7318, 0.7354], ["La", 0.2919, 0.1869, 0.9407], ["Ta", 0.7851, 0.0659, 0.8613], ["La", 0.6518, 0.6235, 0.8594], ["Ta", 0.0403, 0.3643, 0.7924], ["Ta", 0.6463, 0.1737, 0.9353], ["O", 0.4185, 0.7484, 0.9102], ["La", 0.5929, 0.4368, 0.669], ["La", 0.7204, 0.502, 0.9282], ["La", 0.1446, 0.7573, 0.8039], ["O", 0.807, 0.3397, 0.9142], ["La", 0.6329, 0.8068, 0.731], ["O", 0.6695, 0.3283, 0.6381], ["La", 0.9871, 0.7369, 0.6597], ["O", 0.7796, 0.9738, 0.6951], ["O", 0.6892, 0.1472, 0.8437], ["O", 0.6421, 0.0112, 0.7486], ["O", 0.7794, 0.6578, 0.6368], ["O", 0.4007, 0.9004, 0.707], ["O", 0.3104, 0.6437, 0.9638], ["O", 0.4492, 0.0776, 0.785], ["O", 0.7941, 0.1437, 0.9575], ["O", 0.3331, 0.1795, 0.6388], ["O", 0.6569, 0.8714, 0.8673], ["La", 0.7176, 0.9168, 0.652], ["O", 0.6955, 0.363, 0.7608], ["O", 0.8015, 0.2775, 0.7133], ["O", 0.6336, 0.8061, 0.7896], ["O", 0.8791, 0.8731, 0.909], ["O", 0.4083, 0.5642, 0.8481], ["O", 0.5455, 0.984, 0.6362], ["O", 0.1906, 0.3238, 0.9607], ["O", 0.5011, 0.2211, 0.6925], ["O", 0.8535, 0.6994, 0.9604], ["O", 0.8079, 0.6378, 0.7637], ["O", 0.0282, 0.5305, 0.7879], ["O", 0.5075, 0.0242, 0.9591], ["La", 0.3165, 0.1754, 0.7971], ["La", 0.0041, 0.3086, 0.9319], ["O", 0.5025, 0.4441, 0.9605], ["O", 0.8772, 0.1984, 0.7849], ["O", 0.2771, 0.3175, 0.9063], ["O", 0.9679, 0.9734, 0.6392], ["La", 0.1005, 0.8808, 0.8701], ["La", 0.0765, 0.9408, 0.7327], ["La", 0.3836, 0.0174, 0.6619], ["O", 0.0203, 0.0098, 0.9607], ["O", 0.1866, 0.3747, 0.6403], ["O", 0.1227, 0.9572, 0.7833], ["O", 0.9406, 0.185, 0.8838], ["La", 0.1489, 0.1628, 0.666], ["O", 0.0428, 0.3804, 0.8332], ["O", 0.9888, 0.5359, 0.6371], ["O", 0.8471, 0.1569, 0.6377], ["Ta", 0.2776, 0.7221, 0.7191], ["Ta", 0.9921, 0.8545, 0.9364], ["Ta", 0.6236, 0.4858, 0.769], ["O", 0.6779, 0.3231, 0.9627], ["O", 0.4336, 0.3074, 0.7568], ["O", 0.6104, 0.7624, 0.9627], ["O", 0.3424, 0.6732, 0.6352]]}, "structure_after_r2scan": {"lattice_angstrom": [[9.567, 5.524, 0.0], [-9.567, 5.524, 0.0], [0.0, 0.0, 46.916]], "sites_fractional": [["Ga", 0.9991, 0.5092, 0.5997], ["Ga", 0.1725, 0.8375, 0.5977], ["Ga", 0.997, 0.9961, 0.6001], ["Ga", 0.1673, 0.3432, 0.6009], ["Ga", 0.3305, 0.6685, 0.5968], ["Ga", 0.3325, 0.1707, 0.5995], ["Ga", 0.494, 0.5014, 0.5973], ["Ga", 0.663, 0.8316, 0.5863], ["Ga", 0.51, 0.0029, 0.5986], ["Ga", 0.6658, 0.3357, 0.5985], ["Ga", 0.8245, 0.6649, 0.5991], ["Ga", 0.8362, 0.1714, 0.5991], ["N", 0.1661, 0.669, 0.5838], ["N", 0.3413, 0.007, 0.5851], ["N", 0.1621, 0.1693, 0.5865], ["N", 0.3302, 0.5018, 0.5835], ["N", 0.4967, 0.8336, 0.5824], ["N", 0.4985, 0.3364, 0.5848], ["N", 0.6618, 0.6639, 0.5826], ["N", 0.8328, 0.0012, 0.5842], ["N", 0.6711, 0.1713, 0.5843], ["N", 0.8303, 0.503, 0.5843], ["N", 0.9984, 0.8318, 0.5853], ["N", 0.0009, 0.3401, 0.5858], ["Ga", 0.1655, 0.6663, 0.5427], ["Ga", 0.3346, 0.0015, 0.5434], ["Ga", 0.1665, 0.1679, 0.5442], ["Ga", 0.3321, 0.4993, 0.5426], ["Ga", 0.4961, 0.8334, 0.541], ["Ga", 0.4998, 0.3329, 0.5432], ["Ga", 0.6665, 0.6629, 0.5411], ["Ga", 0.8373, 0.0041, 0.5419], ["Ga", 0.6675, 0.1678, 0.5431], ["Ga", 0.8333, 0.5001, 0.5432], ["Ga", 0.9998, 0.8329, 0.5436], ["Ga", 0.0012, 0.3354, 0.5439], ["N", 0.0, 0.5, 0.529], ["N", 0.1667, 0.8333, 0.529], ["N", 0.0, 0.0, 0.529], ["N", 0.1667, 0.3333, 0.529], ["N", 0.3333, 0.6667, 0.529], ["N", 0.3333, 0.1667, 0.529], ["N", 0.5, 0.5, 0.529], ["N", 0.6667, 0.8333, 0.529], ["N", 0.5, 0.0, 0.529], ["N", 0.6667, 0.3333, 0.529], ["N", 0.8333, 0.6667, 0.529], ["N", 0.8333, 0.1667, 0.529], ["Ga", 0.0, 0.5, 0.4873], ["Ga", 0.1667, 0.8333, 0.4873], ["Ga", 0.0, 0.0, 0.4873], ["Ga", 0.1667, 0.3333, 0.4873], ["Ga", 0.3333, 0.6667, 0.4873], ["Ga", 0.3333, 0.1667, 0.4873], ["Ga", 0.5, 0.5, 0.4873], ["Ga", 0.6667, 0.8333, 0.4873], ["Ga", 0.5, 0.0, 0.4873], ["Ga", 0.6667, 0.3333, 0.4873], ["Ga", 0.8333, 0.6667, 0.4873], ["Ga", 0.8333, 0.1667, 0.4873], ["N", 0.1667, 0.6667, 0.4737], ["N", 0.3333, 1.0, 0.4737], ["N", 0.1667, 0.1667, 0.4737], ["N", 0.3333, 0.5, 0.4737], ["N", 0.5, 0.8333, 0.4737], ["N", 0.5, 0.3333, 0.4737], ["N", 0.6667, 0.6667, 0.4737], ["N", 0.8333, 1.0, 0.4737], ["N", 0.6667, 0.1667, 0.4737], ["N", 0.8333, 0.5, 0.4737], ["N", 0.0, 0.8333, 0.4737], ["N", 1.0, 0.3333, 0.4737], ["Ga", 0.1667, 0.6667, 0.432], ["Ga", 0.3333, 1.0, 0.432], ["Ga", 0.1667, 0.1667, 0.432], ["Ga", 0.3333, 0.5, 0.432], ["Ga", 0.5, 0.8333, 0.432], ["Ga", 0.5, 0.3333, 0.432], ["Ga", 0.6667, 0.6667, 0.432], ["Ga", 0.8333, 1.0, 0.432], ["Ga", 0.6667, 0.1667, 0.432], ["Ga", 0.8333, 0.5, 0.432], ["Ga", 0.0, 0.8333, 0.432], ["Ga", 1.0, 0.3333, 0.432], ["N", 0.0, 0.5, 0.4183], ["N", 0.1667, 0.8333, 0.4183], ["N", 0.0, 0.0, 0.4183], ["N", 0.1667, 0.3333, 0.4183], ["N", 0.3333, 0.6667, 0.4183], ["N", 0.3333, 0.1667, 0.4183], ["N", 0.5, 0.5, 0.4183], ["N", 0.6667, 0.8333, 0.4183], ["N", 0.5, 0.0, 0.4183], ["N", 0.6667, 0.3333, 0.4183], ["N", 0.8333, 0.6667, 0.4183], ["N", 0.8333, 0.1667, 0.4183], ["Ga", 0.0, 0.5, 0.3766], ["Ga", 0.1667, 0.8333, 0.3766], ["Ga", 0.0, 0.0, 0.3766], ["Ga", 0.1667, 0.3333, 0.3766], ["Ga", 0.3333, 0.6667, 0.3766], ["Ga", 0.3333, 0.1667, 0.3766], ["Ga", 0.5, 0.5, 0.3766], ["Ga", 0.6667, 0.8333, 0.3766], ["Ga", 0.5, 0.0, 0.3766], ["Ga", 0.6667, 0.3333, 0.3766], ["Ga", 0.8333, 0.6667, 0.3766], ["Ga", 0.8333, 0.1667, 0.3766], ["N", 0.1667, 0.6667, 0.363], ["N", 0.3333, 1.0, 0.363], ["N", 0.1667, 0.1667, 0.363], ["N", 0.3333, 0.5, 0.363], ["N", 0.5, 0.8333, 0.363], ["N", 0.5, 0.3333, 0.363], ["N", 0.6667, 0.6667, 0.363], ["N", 0.8333, 1.0, 0.363], ["N", 0.6667, 0.1667, 0.363], ["N", 0.8333, 0.5, 0.363], ["N", 0.0, 0.8333, 0.363], ["N", 1.0, 0.3333, 0.363], ["H", 0.3333, 1.0, 0.3412], ["H", 0.1667, 0.1667, 0.3412], ["H", 0.3333, 0.5, 0.3412], ["H", 0.5, 0.8333, 0.3412], ["H", 0.6667, 0.6667, 0.3412], ["H", 0.6667, 0.1667, 0.3412], ["H", 0.8333, 0.5, 0.3412], ["H", 0.0, 0.8333, 0.3412], ["H", 1.0, 0.3333, 0.3412], ["Ga", 0.0032, 0.5002, 0.9968], ["Ga", 0.1625, 0.8316, 0.0002], ["Ga", 0.0007, 0.9994, 0.9998], ["Ga", 0.1707, 0.3363, 0.999], ["Ga", 0.3333, 0.6654, 0.0015], ["Ga", 0.3361, 0.1652, 0.0107], ["Ga", 0.5032, 0.4941, 0.9986], ["Ga", 0.6583, 0.8209, 0.9991], ["Ga", 0.5036, 0.9998, 0.9985], ["Ga", 0.6716, 0.3323, 0.0015], ["Ga", 0.8368, 0.6699, 0.9998], ["Ga", 0.8285, 0.1614, 0.9973], ["N", 0.1644, 0.6663, 0.0139], ["N", 0.3347, 0.9961, 0.0137], ["N", 0.1676, 0.1666, 0.0142], ["N", 0.3381, 0.4982, 0.0138], ["N", 0.4997, 0.8346, 0.0139], ["N", 0.5046, 0.3312, 0.0153], ["N", 0.667, 0.6597, 0.0139], ["N", 0.8301, 0.9952, 0.0116], ["N", 0.6681, 0.1638, 0.014], ["N", 0.8383, 0.5028, 0.0129], ["N", 1.0, 0.8354, 0.0146], ["N", 0.9983, 0.329, 0.0118], ["Ga", 0.1655, 0.6656, 0.055], ["Ga", 0.3338, 0.996, 0.0561], ["Ga", 0.1638, 0.167, 0.0563], ["Ga", 0.3343, 0.4997, 0.055], ["Ga", 0.5003, 0.8337, 0.0551], ["Ga", 0.5036, 0.3366, 0.0568], ["Ga", 0.667, 0.6659, 0.055], ["Ga", 0.8319, 0.9994, 0.0541], ["Ga", 0.6672, 0.1658, 0.0551], ["Ga", 0.8356, 0.5017, 0.0546], ["Ga", 0.9995, 0.8332, 0.0555], ["Ga", 0.9989, 0.3329, 0.0539], ["N", 0.0, 0.5, 0.069], ["N", 0.1667, 0.8333, 0.069], ["N", 0.0, 0.0, 0.069], ["N", 0.1667, 0.3333, 0.069], ["N", 0.3333, 0.6667, 0.069], ["N", 0.3333, 0.1667, 0.069], ["N", 0.5, 0.5, 0.069], ["N", 0.6667, 0.8333, 0.069], ["N", 0.5, 0.0, 0.069], ["N", 0.6667, 0.3333, 0.069], ["N", 0.8333, 0.6667, 0.069], ["N", 0.8333, 0.1667, 0.069], ["Ga", 0.0, 0.5, 0.1107], ["Ga", 0.1667, 0.8333, 0.1107], ["Ga", 0.0, 0.0, 0.1107], ["Ga", 0.1667, 0.3333, 0.1107], ["Ga", 0.3333, 0.6667, 0.1107], ["Ga", 0.3333, 0.1667, 0.1107], ["Ga", 0.5, 0.5, 0.1107], ["Ga", 0.6667, 0.8333, 0.1107], ["Ga", 0.5, 0.0, 0.1107], ["Ga", 0.6667, 0.3333, 0.1107], ["Ga", 0.8333, 0.6667, 0.1107], ["Ga", 0.8333, 0.1667, 0.1107], ["N", 0.1667, 0.6667, 0.1244], ["N", 0.3333, 1.0, 0.1244], ["N", 0.1667, 0.1667, 0.1244], ["N", 0.3333, 0.5, 0.1244], ["N", 0.5, 0.8333, 0.1244], ["N", 0.5, 0.3333, 0.1244], ["N", 0.6667, 0.6667, 0.1244], ["N", 0.8333, 1.0, 0.1244], ["N", 0.6667, 0.1667, 0.1244], ["N", 0.8333, 0.5, 0.1244], ["N", 0.0, 0.8333, 0.1244], ["N", 1.0, 0.3333, 0.1244], ["Ga", 0.1667, 0.6667, 0.1661], ["Ga", 0.3333, 1.0, 0.1661], ["Ga", 0.1667, 0.1667, 0.1661], ["Ga", 0.3333, 0.5, 0.1661], ["Ga", 0.5, 0.8333, 0.1661], ["Ga", 0.5, 0.3333, 0.1661], ["Ga", 0.6667, 0.6667, 0.1661], ["Ga", 0.8333, 1.0, 0.1661], ["Ga", 0.6667, 0.1667, 0.1661], ["Ga", 0.8333, 0.5, 0.1661], ["Ga", 0.0, 0.8333, 0.1661], ["Ga", 1.0, 0.3333, 0.1661], ["N", 0.0, 0.5, 0.1797], ["N", 0.1667, 0.8333, 0.1797], ["N", 0.0, 0.0, 0.1797], ["N", 0.1667, 0.3333, 0.1797], ["N", 0.3333, 0.6667, 0.1797], ["N", 0.3333, 0.1667, 0.1797], ["N", 0.5, 0.5, 0.1797], ["N", 0.6667, 0.8333, 0.1797], ["N", 0.5, 0.0, 0.1797], ["N", 0.6667, 0.3333, 0.1797], ["N", 0.8333, 0.6667, 0.1797], ["N", 0.8333, 0.1667, 0.1797], ["Ga", 0.0, 0.5, 0.2214], ["Ga", 0.1667, 0.8333, 0.2214], ["Ga", 0.0, 0.0, 0.2214], ["Ga", 0.1667, 0.3333, 0.2214], ["Ga", 0.3333, 0.6667, 0.2214], ["Ga", 0.3333, 0.1667, 0.2214], ["Ga", 0.5, 0.5, 0.2214], ["Ga", 0.6667, 0.8333, 0.2214], ["Ga", 0.5, 0.0, 0.2214], ["Ga", 0.6667, 0.3333, 0.2214], ["Ga", 0.8333, 0.6667, 0.2214], ["Ga", 0.8333, 0.1667, 0.2214], ["N", 0.1667, 0.6667, 0.2351], ["N", 0.3333, 1.0, 0.2351], ["N", 0.1667, 0.1667, 0.2351], ["N", 0.3333, 0.5, 0.2351], ["N", 0.5, 0.8333, 0.2351], ["N", 0.5, 0.3333, 0.2351], ["N", 0.6667, 0.6667, 0.2351], ["N", 0.8333, 1.0, 0.2351], ["N", 0.6667, 0.1667, 0.2351], ["N", 0.8333, 0.5, 0.2351], ["N", 0.0, 0.8333, 0.2351], ["N", 1.0, 0.3333, 0.2351], ["H", 0.3333, 1.0, 0.2568], ["H", 0.1667, 0.1667, 0.2568], ["H", 0.3333, 0.5, 0.2568], ["H", 0.5, 0.8333, 0.2568], ["H", 0.6667, 0.6667, 0.2568], ["H", 0.6667, 0.1667, 0.2568], ["H", 0.8333, 0.5, 0.2568], ["H", 0.0, 0.8333, 0.2568], ["H", 1.0, 0.3333, 0.2568], ["O", 0.5671, 0.4825, 0.8062], ["O", 0.6085, 0.6191, 0.9071], ["La", 0.9485, 0.5005, 0.8671], ["La", 0.8434, 0.336, 0.6642], ["O", 0.3467, 0.9651, 0.8649], ["La", 0.2895, 0.3989, 0.7335], ["O", 0.6529, 0.0775, 0.9016], ["O", 0.5267, 0.6895, 0.6821], ["O", 0.1238, 0.1725, 0.7194], ["O", 0.1285, 0.7124, 0.8462], ["O", 0.217, 0.3639, 0.7923], ["Ta", 0.3618, 0.5541, 0.6614], ["O", 0.9908, 0.7059, 0.908], ["O", 0.534, 0.5643, 0.7478], ["La", 0.6196, 0.0074, 0.7969], ["O", 0.1518, 0.8487, 0.9615], ["O", 0.4825, 0.5183, 0.6362], ["O", 0.35, 0.3984, 0.6861], ["O", 0.8393, 0.0292, 0.8272], ["O", 0.3712, 0.6882, 0.7494], ["La", 0.5542, 0.1556, 0.7343], ["La", 0.1957, 0.7051, 0.9326], ["O", 0.1311, 0.5114, 0.8951], ["La", 0.9109, 0.4999, 0.7384], ["La", 0.4, 0.5467, 0.9332], ["O", 0.1629, 0.9868, 0.9135], ["O", 0.5109, 0.2228, 0.9185], ["O", 0.3061, 0.2011, 0.8462], ["La", 0.2035, 0.3409, 0.8603], ["O", 0.8865, 0.7722, 0.842], ["La", 0.368, 0.7608, 0.8645], ["O", 0.2373, 0.5826, 0.693], ["O", 0.8369, 0.5439, 0.6928], ["O", 0.0775, 0.395, 0.7471], ["O", 0.1473, 0.956, 0.6878], ["La", 0.899, 0.1533, 0.734], ["La", 0.8687, 0.8556, 0.7981], ["O", 0.8877, 0.9292, 0.7484], ["O", 0.4017, 0.7944, 0.8131], ["O", 0.7087, 0.4602, 0.8729], ["La", 0.5129, 0.1925, 0.8694], ["O", 0.1922, 0.8468, 0.636], ["La", 0.6674, 0.8801, 0.9226], ["La", 0.4297, 0.6098, 0.7984], ["O", 0.0171, 0.5018, 0.958], ["O", 0.1362, 0.7389, 0.7357], ["La", 0.2839, 0.1898, 0.9397], ["Ta", 0.7759, 0.0673, 0.8608], ["La", 0.6577, 0.6323, 0.8605], ["Ta", 0.0467, 0.3773, 0.7919], ["Ta", 0.6493, 0.1793, 0.9352], ["O", 0.4204, 0.7532, 0.9107], ["La", 0.5943, 0.4433, 0.6703], ["La", 0.7236, 0.5051, 0.9278], ["La", 0.2037, 0.7901, 0.7973], ["O", 0.8082, 0.3424, 0.9143], ["La", 0.6453, 0.8067, 0.7321], ["O", 0.663, 0.3321, 0.6375], ["La", 0.988, 0.7374, 0.6611], ["O", 0.7883, 0.9762, 0.6954], ["O", 0.6793, 0.1494, 0.8434], ["O", 0.6513, 0.0117, 0.7481], ["O", 0.7842, 0.666, 0.6372], ["O", 0.4074, 0.9034, 0.7069], ["O", 0.3105, 0.6472, 0.9638], ["O", 0.4216, 0.0402, 0.7835], ["O", 0.8014, 0.1495, 0.9569], ["O", 0.328, 0.1742, 0.6386], ["O", 0.6507, 0.874, 0.8683], ["La", 0.7202, 0.9156, 0.6529], ["O", 0.6956, 0.3581, 0.7613], ["O", 0.8079, 0.2818, 0.7137], ["O", 0.6412, 0.803, 0.7872], ["O", 0.8768, 0.8789, 0.9104], ["O", 0.4016, 0.5631, 0.8479], ["O", 0.5464, 0.9865, 0.6362], ["O", 0.1833, 0.3245, 0.9605], ["O", 0.5163, 0.2226, 0.6917], ["O", 0.8569, 0.701, 0.9603], ["O", 0.8033, 0.6339, 0.765], ["O", 0.0502, 0.5496, 0.7867], ["O", 0.5165, 0.0262, 0.9594], ["La", 0.3221, 0.1758, 0.798], ["La", 0.006, 0.3169, 0.9291], ["O", 0.4958, 0.4405, 0.961], ["O", 0.878, 0.2186, 0.7836], ["O", 0.2637, 0.3214, 0.9061], ["O", 0.969, 0.9755, 0.639], ["La", 0.105, 0.8977, 0.8671], ["La", 0.0954, 0.9579, 0.7339], ["La", 0.3847, 0.0185, 0.6621], ["O", 0.0271, 0.0112, 0.9607], ["O", 0.1909, 0.3769, 0.6403], ["O", 0.1209, 0.9549, 0.789], ["O", 0.9408, 0.1802, 0.8816], ["La", 0.1474, 0.164, 0.6661], ["O", 0.0398, 0.3873, 0.8327], ["O", 0.9854, 0.5317, 0.638], ["O", 0.8491, 0.16, 0.638], ["Ta", 0.2858, 0.7266, 0.7199], ["Ta", 0.9931, 0.8555, 0.9353], ["Ta", 0.6198, 0.4779, 0.7688], ["O", 0.6822, 0.328, 0.963], ["O", 0.4319, 0.2992, 0.7563], ["O", 0.6102, 0.7637, 0.9628], ["O", 0.3479, 0.6747, 0.6354]]}, "definitions": "The barrier for holes is the channel's valence edge less the insulator's, and that for electrons is the insulator's conduction edge less the channel's. By our own rule, the glass's valence edge passes over one filled level for every 20 anions, which in oxides usually puts it 0.2 to 0.7 eV under the highest, and with nitrogen can put it further. Its conduction edge passes over up to as many empty levels that are spread over fewer than ten atoms.", "run_times": ["r²SCAN and HSE06 on the channel's crystal (4 atoms): 11 s on 16 vCPUs (Intel Xeon).", "melt, quench and vibrations of the glass with PET-MAD, 6 runs (92 atoms): 777 to 932 s each on 4 vCPUs (Intel Xeon).", "r²SCAN relaxation of the glass in the DFT code, 6 runs (92 atoms): 192 to 1,017 s each on 16 vCPUs (AMD EPYC, Intel Xeon).", "levels of the glass in the DFT code, once with HSE06 and twice with dielectric-dependent PBE0, 6 runs (92 atoms): 218 to 322 s each on 16 vCPUs (AMD EPYC).", "melt and quench of the insulator on the channel with PET-MAD, 10 runs (274 atoms): 788 to 3,879 s each on 16 vCPUs (AMD EPYC, Intel Xeon).", "r²SCAN relaxation of the stack in the DFT code, 10 runs (364 atoms): 490 to 1,588 s each on 16 vCPUs (AMD EPYC, Intel Xeon)."]}